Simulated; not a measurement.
{"material": "amorphous B₅₅Si₂₄Y₂₁ oxide", "family": "silicate glasses and oxynitrides", "design": {"base": "B", "second": "Y", "second_percent": 21, "third": "Si", "third_percent": 24, "fourth": null, "fourth_percent": 0, "nitrogen": 0}, "nominal_atomic_percent": {"B": 20.99, "O": 61.83, "Si": 9.16, "Y": 8.02}, "method": "One cell of this glass, which learned potentials quenched from the melt and DFT then relaxed. One cell's values scatter about the glass's. Springs kept the hot anions from pairing. So fast a quench leaves more disorder than a real glass has, and the composition may really crystallise or unmix. VASP then calculated the cells in r²SCAN+rVV10 at one k-point, without spin. A cell counts as relaxed if no force is over 0.15 eV/Å. A learned potential proposes how the ions follow a strain or a field, and directions in which it slides are pinned. That can leave one cell's modulus a fifth too high. The moduli are Voigt's averages, an upper bound. Neighbours are counted within 1.32 times the cation's usual distance to its three nearest anions, and their means are over the cations. The mean bond length averages each kind of bond's median. The formation energy is from the elements' crystals and molecules, whose runs had their own cutoff and k-meshes, with no correction. The electrons' responses are plain r²SCAN's. The spectrum is of independent electrons on a finer mesh, with the empty bands raised by HSE06's shift. Tauc's line is fitted where α is 30,000 to 200,000 per cm, and no gap is given where it ends well below the cells' lowest transitions. The index is at 633 nm, from ε∞ in a finite field, with that spectrum's dispersion.", "check_against_measurements": {"summary": "Against measurements on dense films and bulk glasses of oxides and oxynitrides, this method's mean error, and its root-mean-square error in a change, were: density 1% low and 5% (45 cases); Young's modulus 18% low and 21% (29 cases); index 1% high and 3% (34 cases); dielectric constant κ 3% low and 37% (76 cases); Tauc gap 13% low and 23% (31 cases, and 1 with no value). Over amorphous materials of all sorts, they were 1% high and 2% for 50 bond lengths, and 1% high and 13% for 53 coordination numbers. No formation energy or thermal conductivity was compared.", "properties": {"density": {"bar": "met", "least_change_taken_as_resolved": "12%"}, "Young's modulus": {"bar": "missed, with an error in a change of 21% (23% among films), against a bar of 11% and 64% for predicting no change", "least_change_taken_as_resolved": "26%"}, "refractive index": {"bar": "missed, with an error in a change of 4.1% among films, against a bar of 3.5% and 19% for predicting no change", "least_change_taken_as_resolved": "7%"}, "dielectric constant κ": {"bar": "missed, with an error in a change of 37% (45% among films), against a bar of 15% and 90% for predicting no change", "least_change_taken_as_resolved": "57%"}, "Tauc gap": {"bar": "missed, with an error in a change of 23%, against a bar of 9% and 39% for predicting no change", "least_change_taken_as_resolved": "26%"}, "mean bond length": {"bar": "missed, with an error in a change of 2.7% among films, against a bar of 2% and 22% for predicting no change", "least_change_taken_as_resolved": "4%"}, "mean coordination number": {"bar": "missed, with an error in a change of 13% (15% among films), against a bar of 10% and 69% for predicting no change", "least_change_taken_as_resolved": "17%"}}}, "atoms_in_the_cell": {"B": 20, "O": 60, "Si": 9, "Y": 8}, "density_g_per_cm3": 2.964, "youngs_modulus_gpa": 62.441, "mean_coordination": 4.027, "mean_bond_length_angstrom": 1.767, "formation_energy_ev_per_atom": -2.939, "bulk_modulus_gpa": 52.619, "shear_modulus_gpa": 23.975, "failures": [], "structure_from_the_learned_potential": {"cubic_cell_side_angstrom": 10.675, "positions_angstrom": {"B": [[5.217, 2.359, 9.217], [0.902, 7.353, 6.437], [1.425, 9.369, 10.398], [4.221, 6.642, 10.426], [1.866, 5.992, 10.48], [8.962, 5.527, 2.257], [1.451, 1.697, 5.425], [3.678, 1.032, 3.219], [6.004, 8.344, 10.375], [1.256, 0.734, 3.235], [8.648, 3.156, 8.996], [8.107, 0.758, 5.377], [5.682, 0.048, 9.858], [3.323, 0.026, 10.259], [4.911, 4.681, 6.43], [7.351, 3.91, 4.41], [5.005, 4.319, 0.202], [5.508, 10.331, 3.034], [8.094, 7.223, 0.604], [0.906, 5.588, 8.136]], "O": [[6.904, 6.742, 8.174], [4.182, 3.77, 5.786], [6.778, 7.652, 0.577], [4.633, 6.014, 6.36], [2.017, 3.231, 10.503], [8.129, 4.412, 8.774], [0.832, 2.863, 5.283], [2.968, 0.518, 9.045], [6.395, 9.55, 9.807], [4.427, 1.882, 3.947], [0.355, 6.807, 5.21], [4.724, 7.88, 10.141], [10.635, 3.057, 1.464], [2.021, 4.264, 2.479], [6.339, 8.076, 5.969], [5.969, 1.151, 9.093], [8.394, 1.812, 1.968], [4.599, 0.081, 0.041], [4.852, 5.484, 10.1], [0.879, 5.504, 0.658], [4.502, 10.086, 6.414], [8.759, 8.338, 6.747], [5.518, 3.188, 10.239], [0.764, 4.366, 7.598], [0.391, 0.286, 2.298], [4.299, 2.611, 8.253], [8.573, 6.769, 1.849], [9.205, 0.476, 6.203], [9.89, 5.38, 3.268], [9.151, 10.455, 8.786], [2.391, 1.381, 2.859], [8.877, 2.734, 10.256], [8.833, 9.821, 1.794], [4.756, 4.309, 1.494], [6.947, 1.254, 5.711], [2.882, 5.866, 4.293], [2.533, 1.405, 6.24], [8.979, 2.403, 7.917], [2.949, 6.617, 0.367], [0.152, 8.481, 3.022], [0.573, 1.01, 7.805], [2.333, 7.177, 6.625], [0.989, 0.551, 4.591], [8.412, 4.435, 1.608], [3.994, 8.085, 4.849], [8.466, 3.472, 4.818], [8.886, 7.273, 10.219], [8.438, 0.192, 4.093], [0.652, 8.811, 6.556], [6.439, 0.175, 2.194], [8.07, 5.8, 6.361], [6.255, 4.365, 4.026], [1.803, 5.842, 9.146], [4.164, 10.497, 2.82], [2.379, 10.073, 0.373], [0.2, 6.663, 7.608], [1.44, 8.951, 9.124], [5.947, 9.665, 4.124], [0.258, 9.023, 0.417], [6.04, 4.282, 7.154]], "Si": [[8.014, 0.358, 2.501], [10.43, 9.538, 1.87], [9.636, 0.892, 7.782], [5.179, 9.03, 5.398], [7.238, 5.202, 7.715], [9.063, 3.028, 1.161], [3.429, 6.727, 5.53], [7.511, 7.367, 6.77], [1.302, 3.872, 1.095]], "Y": [[2.061, 2.59, 8.436], [9.942, 9.178, 5.021], [1.13, 6.373, 3.01], [4.03, 4.045, 3.451], [2.332, 10.012, 7.34], [4.895, 1.692, 6.221], [9.894, 8.467, 8.819], [10.206, 4.594, 5.552]]}}, "structure_relaxed_by_dft": {"cubic_cell_side_angstrom": 10.624, "positions_angstrom": {"B": [[5.23, 2.403, 9.193], [0.898, 7.14, 6.377], [1.497, 9.263, 10.332], [4.156, 6.659, 10.342], [1.799, 5.944, 10.432], [8.891, 5.475, 2.246], [1.495, 1.725, 5.368], [3.604, 1.101, 3.155], [5.977, 8.339, 10.29], [1.214, 0.771, 3.174], [8.594, 3.083, 8.948], [8.076, 0.694, 5.303], [5.707, 0.103, 9.787], [3.351, 0.029, 10.239], [4.868, 4.747, 6.362], [7.366, 3.733, 4.415], [4.995, 4.378, 0.182], [5.376, 10.24, 3.047], [8.058, 7.175, 0.587], [0.795, 5.448, 8.111]], "O": [[6.905, 6.702, 8.157], [4.018, 3.901, 5.774], [6.752, 7.637, 0.531], [4.74, 6.098, 6.212], [2.024, 3.214, 10.508], [8.078, 4.336, 8.681], [0.9, 2.9, 5.201], [2.941, 0.521, 9.041], [6.376, 9.532, 9.701], [4.36, 1.948, 3.882], [0.323, 6.74, 5.104], [4.678, 7.896, 10.083], [10.548, 3.011, 1.495], [1.995, 4.262, 2.528], [6.313, 8.172, 6.076], [6.018, 1.223, 9.062], [8.281, 1.767, 1.995], [4.633, 0.148, 0.043], [4.789, 5.504, 9.985], [0.844, 5.451, 0.696], [4.668, 10.311, 6.618], [8.789, 8.265, 6.7], [5.533, 3.236, 10.215], [0.639, 4.196, 7.661], [0.346, 0.293, 2.253], [4.285, 2.641, 8.247], [8.487, 6.72, 1.848], [9.154, 0.404, 6.156], [9.838, 5.332, 3.232], [9.181, 10.328, 8.746], [2.32, 1.45, 2.767], [8.808, 2.681, 10.218], [8.771, 9.757, 1.663], [4.761, 4.427, 1.48], [6.94, 1.272, 5.583], [3.092, 6.197, 4.052], [2.579, 1.429, 6.176], [8.932, 2.312, 7.882], [2.883, 6.612, 0.325], [0.132, 8.45, 2.975], [0.602, 0.961, 7.682], [2.217, 6.603, 6.574], [1.003, 0.567, 4.544], [8.316, 4.381, 1.613], [3.71, 8.363, 5.46], [8.518, 3.367, 4.782], [8.884, 7.181, 10.168], [8.399, 0.059, 4.044], [0.837, 8.613, 6.509], [6.363, 0.046, 2.218], [7.969, 5.777, 6.268], [6.227, 4.141, 4.109], [1.67, 5.803, 9.108], [4.051, 10.485, 2.793], [2.448, 9.946, 0.392], [0.067, 6.476, 7.491], [1.529, 8.854, 9.052], [5.724, 9.574, 4.171], [0.306, 8.944, 0.382], [5.966, 4.266, 7.093]], "Si": [[7.938, 0.278, 2.464], [10.365, 9.49, 1.802], [9.613, 0.825, 7.722], [5.139, 9.155, 5.613], [7.196, 5.165, 7.653], [8.972, 2.971, 1.176], [3.417, 6.757, 5.526], [7.493, 7.355, 6.751], [1.273, 3.827, 1.148]], "Y": [[2.068, 2.555, 8.429], [10.014, 9.103, 5.015], [1.121, 6.383, 2.959], [4.026, 4.142, 3.416], [2.398, 10.004, 7.261], [4.924, 1.866, 6.153], [9.927, 8.344, 8.764], [10.175, 4.562, 5.522]]}}, "run_times": ["melt and quench on the learned potential PET-MAD-S 1.6 (with VASP's single points, to correct its pressure), 6 runs (97 to 102 atoms): 6,422 to 9,020 s each on 4 vCPUs (AMD EPYC).", "r²SCAN+rVV10 relaxation in VASP, 6 runs (97 to 102 atoms): 378 to 991 s each on 16 vCPUs (AMD EPYC, Intel Xeon).", "r²SCAN response to a field in VASP, 4 runs (97 to 102 atoms): 1,168 to 2,226 s each on 16 vCPUs (AMD EPYC).", "r²SCAN+rVV10 force constants in VASP, 4 runs (97 to 102 atoms): 418 to 578 s each on 16 vCPUs (AMD EPYC, Intel Xeon).", "r²SCAN+rVV10 elastic constants in VASP, 6 runs (97 to 102 atoms): 683 to 1,179 s each on 16 vCPUs (AMD EPYC, Intel Xeon).", "HSE06 levels in VASP, 4 runs (97 to 102 atoms): 110 to 182 s each on 16 vCPUs (AMD EPYC, Intel Xeon).", "r²SCAN optical spectrum in VASP, 4 runs (97 to 102 atoms): 380 to 589 s each on 16 vCPUs (AMD EPYC, Intel Xeon).", "r²SCAN response to a field in VASP (again, by damped steps, as the Born charges had missed their sum rule) (102 atoms): 1,980 s on 16 vCPUs (Intel Xeon)."]}